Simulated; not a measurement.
{"formula": "Cs2LiCeI6", "space_group": "Fm-3m", "property": "effective masses", "method": {"name": "r²SCAN+U without spin–orbit coupling or phonons, as the bare bands' conductivity masses, averaged over each edge's carriers at 300 K", "program": "The DFT code and BoltzTraP2 26.3.1", "known_error": "Our tests don't cover masses that fail their checks, or that are from a gap under 0.1 eV."}, "notes": ["Values are capped at 50 mₑ. A heavier mass is only rough, and the interpolation's noise can make it far too light.", "These masses can depend strongly on the U, and with the same U two codes differed by a quarter in one of our tests. Real carriers in such a crystal may hop as small polarons, which are left out.", "The remaining notes are on the crystal's structure and ground state.", "In our tests on UO₂, CeO₂ and CeF₃, the gap in r²SCAN+U was about 1 to 3 eV too narrow (against the measured gaps in Chen and Kaltsoyannis, J. Phys. Chem. C 126, 11426, 2022; Lukens et al., Chemical Science, 2023; and Itoh et al., Journal of Luminescence, 2009).", "r²SCAN+U can choose the wrong magnetic order, or give one to a crystal that really has none."], "caution": "Some of these results are doubtful; see the notes after them.", "structure": {"cell": {"a": 12.201}, "sites": [["Cs", "8c", 0.25, 0.25, 0.25], ["Li", "4a", 0, 0, 0], ["Ce", "4b", 0.5, 0.5, 0.5], ["I", "24e", 0.2443, 0, 0]], "relaxed_in": "r²SCAN+U (U = 1 eV on Ce)", "starting_structure": "a calculated one from the Materials Project"}, "values": {"electron_mass_mₑ": null, "hole_mass_mₑ": null}, "ground_state": {"method": "r²SCAN+U", "program": "dft", "energy_above_hull_meV_per_atom": 8, "magnetic_order": "ferromagnetic", "kind_of_order_is_decided_in_this_method": false}, "notes_on_the_results": {"notes": ["Carrier masses, by BoltzTraP2 on the DFT code's bands in r²SCAN+U without spin–orbit coupling, whose gap is 2.08 eV. They are averaged over the carriers in all of a band edge's valleys at 300 K, with one relaxation time. The figures in these notes are only a guide, and aren't given as values.", "Electrons, whose edge lies at L: 30.8 mₑ in all directions. Their density-of-states mass, that of one band with both spins which would hold as many carriers as all their valleys do, is 15.6 mₑ. At the edge's own wavevector, the next band of its spin lies 0.09 eV higher. Among the states within 0.1 eV of the edge, that vertical distance falls to zero. The other spin's edge lies about 0.91 eV higher.", "Holes, whose edge lies at W: over 55000 mₑ in all directions. Their band comes within 0.02 eV of that edge at L, where the gap counts as direct. Their density-of-states mass, that of one band with both spins which would hold as many carriers as all their valleys do, is 19.4 mₑ. At the edge's own wavevector, the next band of its spin lies 0.75 eV lower. Among the states within 0.1 eV of the edge, that vertical distance falls to about 0.43 eV. The other spin's edge lies about 0.44 eV lower.", "The interpolation failed our checks on a uniform k-mesh of 125 points, so these masses are from one of 6,859, with any finer points near the band edges.", "These masses aren't settled, since they fail our usual checks: the holes' interpolated slopes are too far from the calculated ones.", "The remaining notes are on the crystal's structure and ground state.", "The competing phase LiI in space group P6_3mc has its ions in tetrahedra, and isn't the usual form, which is rock salt.", "The magnetic order is undecided, since the lowest states are too close to rank with confidence. The spins lie 8.6 Å or more apart and hardly couple, so they would be paramagnetic at all but the lowest temperatures."]}, "run_times": {"this_property": ["r²SCAN+U single point with band energies, 7 runs (10 atoms, 128 k-points, spin-polarised): from 44 s (bands at 1 k-point) to 1.8 min (bands at 9 k-points) on 4 vCPUs (Intel Xeon), summing to 9.0 min.", "r²SCAN+U single point with band energies, 34 runs (10 atoms, 128 k-points, spin-polarised): from 25 s (bands at 20 k-points) to 6.2 min (bands at 816 k-points) on 16 vCPUs (Intel Xeon), summing to 80 min.", "BoltzTraP2, band interpolation and Boltzmann transport, 4 runs (10 atoms, 10 bands): from 4 s (35 irreducible k-points) to 26 s (897 irreducible k-points) on 4 vCPUs (Intel Xeon), summing to 41 s.", "BoltzTraP2, band interpolation and Boltzmann transport (10 atoms, 10 bands, 2,569 irreducible k-points): 17 min on 32 vCPUs (AMD EPYC).", "Together these used 31 vCPU-hours."]}}